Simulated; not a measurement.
{"defect": "a vacancy of O", "place": "1.0 Å into the amorphous Al₂O₃ from interface 1, the upper As-terminated (001) face of In₀.₅Ga₀.₅As under Al₂O₃", "stack": "Al₂O₃ on As-terminated In₀.₅Ga₀.₅As(001)", "series": ["the O vacancy in a stack of Al₂O₃ on As-terminated In₀.₅Ga₀.₅As(001), by its depth at interface 1, the upper As-terminated (001) face of In₀.₅Ga₀.₅As under Al₂O₃"], "model": "The clean cell has 247 atoms and is 11.8 × 11.7 Å in the plane. It repeats 20 Å of In₀.₅Ga₀.₅As and 12 Å of amorphous Al₂O₃, with no vacuum. The cell is a periodic stack of 20 Å of In₀.₅Ga₀.₅As(001), at its own r²SCAN lattice in the plane, and 12 Å of amorphous Al₂O₃, of about 3.2 g/cm³. The alloy is ordered, with In and Ga in alternate planes that are normal to the interface. The channel's two faces have 13 As–Al and 4 As–H bonds, and 4 As–As between their own atoms. The film has just enough oxygen to close every shell. The learned potentials NEP89 and PET-MAD melted the film and cooled it over about 110 ps, with restraints that kept the faces' chosen bonds, the layers and a small dipole, and kept it from crystallising. It was chosen from several such quenches for a clean gap and a weak field in the channel, in r²SCAN. r²SCAN made and undid 12 defects in it, to let it settle, and relaxed its atoms and its period. A real interface has many local structures, and this is only one model. Its faces' As was allowed to bond to the film's metal but not to O, which sets a large dipole. Seven As atoms there are threefold. In HSE06 the film's bands, and probably its defects' levels with them, lie 1.7 eV lower against the channel than on a cation-terminated (001) face, and the barrier for electrons is 1.1 eV in place of 2.8. Measured barriers are nearer the latter.", "method": "Plane-wave PAW DFT in our DFT code, with waves that fade out about a cutoff of 510 eV and end at 561, the one k-point (¼, ¼, ¼) and 0.01 eV of Gaussian smearing. The meta-GGA r²SCAN and the screened hybrid HSE06 each relaxed all the atoms, at a fixed lattice. The learned potential PET-MAD, which knows no charge, relaxed 112 starts near this site and proposed 24 forms. Rough neutral single points, and then the relaxed states' orbitals, suggested which charges could be stable with the Fermi level between about -1.6 and 1.4 eV on HSE06's scale below. No charge past ±4 was tried, nor past ±2 in a cell that differs from the clean one only by an O atom or an added H. r²SCAN relaxed the likeliest forms, and some that were built by rule, with the charge +2, +1 or 0. In each charge that it held, it also relaxed any new form among the lowest two that another learned potential found from those forms and 32 or more distortions. That search had two rounds, whose starts and forms are counted together, repeats included. The second had more and other distortions, and handed up to twice as many forms to r²SCAN. HSE06 relaxed the lowest of them and further starts, with the charge 0. Each charge's lowest state was then solved again, in every functional, with a free spin and a search for lower electronic states. A charge counts only if it stays at the defect. Its periodic images are removed by this study's own solution of Komsa and Pasquarello's model, with a Gaussian charge and a fitted dipole between layers of calculated permittivity, lined up at the far atoms. As a check, HSE06 relaxed each state again in a cell of twice the area, without that search. A layer's band edges are calculated apart, in the same functional on a k-mesh, and lined up by the potential at its inner atoms. They are the bulk material's, and lack a thin layer's confinement, though a monolayer's are those of the lone sheet. A crystal's have r²SCAN's shift from spin–orbit coupling, which nothing else has, and a glass's lie in the tails of its bands. No energy has vibrations or temperature.", "known_errors": "Against 10 measured levels of dangling bonds at Si and SiC under SiO₂, HSE06 was 0.58 eV off on average (28% of the gap). That failed our check, as it did no better between like cases than predicting no change. On Si its +1/0 levels were on average 0.31 eV too low (28%), and its 0/−1 levels 0.13 eV too high (12%). On SiC those of a C adatom over a second-layer C, which may not be the measured centre, were 2.01 eV too high (62%). Against 46 measured levels of main-group defects in bulk crystals, placed in the middle of such stacks' channels, HSE06 gave a value for 43, and was 0.13 eV off on average (7% of the gap). That missed our marks, but beat predicting no change between like cases. Against 24 measured levels of transition metals placed likewise, HSE06 was 0.18 eV off on average (13% of the gap). That passed our check. Against 9 measured levels in insulators, which are less surely assigned, HSE06 gave a value for 7, and was 0.54 eV off on average (8% of the insulator's calculated gap), mostly too low. That missed our marks, but beat predicting no change between like cases. Against 36 measured valence offsets at insulators, HSE06 was 0.73 eV off on average (36% of their size), mostly too low. That missed our marks, but beat predicting no change between like cases. HSE06's isotropic hyperfine couplings were a median of 22% from 9 measured ones. That missed our marks, but beat predicting no change between like cases. This stack's HSE06 barrier for holes from In₀.₅Ga₀.₅As into amorphous Al₂O₃, as a mean over its interfaces, is 1.17 eV (44%) over one laboratory's measurement. This stack's HSE06 barrier for electrons from the valence edge of In₀.₅Ga₀.₅As into amorphous Al₂O₃, as a mean over its interfaces, is 1.76 eV (52%) under the median of 2 laboratories' measurements. A 4×4 k-mesh moved r²SCAN's formation energies of seven defects by up to 0.03 eV (about 1%) in a stack on Si that is 12 Å wide, and a Si vacancy's by 0.18 eV (about 5%) in one of 11 Å. The search for forms had one round unless the method says two, and it can miss a lower one, above all in a glass. After one round, a harder search put some charge over 0.1 eV lower in r²SCAN in 18 of 70 random defects, by 0.55 eV on average (19% of those formation energies) and up to 1.3. After two, a third round did so in 8 of 50 others, by 0.47 eV on average (23% of those formation energies) and up to 1.0. A state with fewer than two unpaired electrons had our DFT code's light search for lower electronic states, and its standard one lowered none of 180 such states. In 139 defects, VASP's r²SCAN levels on the same structures differed by 0.02 eV on average (0.8% of the first layer's HSE06 gap).", "notes": ["In HSE06 these atoms have left their sites in the clean stack, by up to 2.2 Å: in charge 0, As103. The energies and levels of such a charge include that rearrangement.", "A cell of twice the area moves HSE06's energy of charge 0 by -0.24 eV, so the values aren't converged to better than that.", "No vacancy was annealed. An ionic glass can close up around an ionised one, so charge +2 may reach lower forms, which would raise its levels. In two bulk cells of amorphous IGZO, anneals gained 0.5 to 0.9 eV, though much of that may have been the glass's own ageing.", "Other charges were tried only in r²SCAN, which gave none that HSE06 took up. This cell can't show a shallow level.", "The defect may have further levels in its own layer's wider gap, since a charge whose orbital lies in the bands of In₀.₅Ga₀.₅As can't be kept on it here."], "conventions": "Edges, levels and orbitals count from each functional's own valence edge of In₀.₅Ga₀.₅As, where that layer comes nearest to the defect. A formation energy has the Fermi level there, and exchanges atoms with O₂ molecules. Atoms keep their numbers in the clean stack. The near atoms' places count from the defect's centre, with z across the layers. Each is at its periodic image nearest that, so a bond may cross the cell's edge. An IAO charge is an atom's charge in our DFT code's intrinsic atomic orbitals.", "the_site_in_the_clean_stack_in_HSE06": {"atoms": [{"atom": "O246", "bonds_angstrom": ["Al 1.758", "Al 1.770", "Al 1.946"], "bond_angles_degrees": [94.4, 94.9, 137.0], "iao_charge": -0.92}], "distances_between_its_neighbours_angstrom": [2.72, 2.74, 3.28]}, "band_edges_eV": {"HSE06": {"In₀.₅Ga₀.₅As": {"valence": 0.0, "conduction": 0.52}, "amorphous Al₂O₃": {"valence": -4.03, "conduction": 1.41}}, "HISS": {"In₀.₅Ga₀.₅As": {"valence": 0.0, "conduction": 0.84}, "amorphous Al₂O₃": {"valence": -4.64, "conduction": 1.87}}, "TASK": {"In₀.₅Ga₀.₅As": {"valence": 0.0, "conduction": 0.83}, "amorphous Al₂O₃": {"valence": -3.74, "conduction": 2.38}}, "r²SCAN": {"In₀.₅Ga₀.₅As": {"valence": 0.0, "conduction": 0.19}, "amorphous Al₂O₃": {"valence": -3.37, "conduction": 1.0}}, "G₀W₀ from HSE06, in the bulk crystal, on HSE06's scale, with no like correction to the defect's levels": {"known_error": "G₀W₀'s edges aren't shown to be better than the hybrids'. It has no vertex terms or vibrations, its gap of Si is 1.41 eV, or 26% over the 1.12 measured at room temperature, and a start from r²SCAN made seven crystals' gaps 6 to 15% narrower.", "In₀.₅Ga₀.₅As": {"valence": -0.53, "conduction": 0.14}}}, "lowest held charges as the Fermi level rises through the gap of In₀.₅Ga₀.₅As": {"HSE06": ["0"], "HISS": ["0"], "TASK": ["0"], "r²SCAN": ["0"]}, "charge_states": [{"charge": "0", "formation_energy_eV": {"HSE06": 4.76, "HISS": 5.08, "r²SCAN": 4.99}, "in_HSE06": {"net_spin_moment_mu_B": 0, "atoms": [{"atom": "Al180", "bonds_angstrom": {"O151": 1.786, "O128": 1.789, "O154": 1.843, "As103": 2.432}, "bond_angles_degrees": [93.4, 107.8, 108.1, 111.7, 114.8, 118.3], "iao_charge": 1.15, "iao_charge_in_the_clean_stack": 1.36}, {"atom": "Al114", "bonds_angstrom": {"O191": 1.704, "O132": 1.846, "As103": 2.434, "As102": 2.517}, "bond_angles_degrees": [103.4, 104.7, 106.4, 107.5, 110.7, 123.2], "iao_charge": 0.93, "iao_charge_in_the_clean_stack": 1.11}, {"atom": "Al171", "bonds_angstrom": {"O145": 1.783, "O151": 1.87, "As103": 2.394, "As100": 2.421}, "bond_angles_degrees": [92.5, 95.8, 100.4, 110.5, 125.2, 128.8], "iao_charge": 0.8, "iao_charge_in_the_clean_stack": 1.11}, {"atom": "Ga96", "bonds_angstrom": {"As88": 2.402, "As104": 2.41, "As87": 2.452}, "bond_angles_degrees": [112.2, 118.9, 127.6], "iao_charge": 0.18, "iao_charge_in_the_clean_stack": 0.07}, {"atom": "As103", "bonds_angstrom": {"Al171": 2.394, "Al180": 2.432, "Al114": 2.434, "In95": 2.625}, "bond_angles_degrees": [71.5, 101.7, 109.3, 109.4, 113.0, 133.4], "iao_charge": -0.45, "iao_charge_in_the_clean_stack": -0.18}, {"atom": "As100", "bonds_angstrom": {"Al171": 2.421, "Ga92": 2.447, "In93": 2.621}, "bond_angles_degrees": [97.1, 106.0, 121.1], "iao_charge": -0.34, "iao_charge_in_the_clean_stack": -0.14}, {"atom": "O191", "bonds_angstrom": {"Al210": 1.692, "Al114": 1.704}, "bond_angles_degrees": [137.4], "iao_charge": -0.95, "iao_charge_in_the_clean_stack": -0.89}], "distances_across_the_defect_angstrom": {"Al180–Al171": 2.82, "Al180–Al114": 3.77, "Al114–Al171": 4.03}, "new_bonds_angstrom": {"As100–Al171": 2.42, "As103–Al114": 2.43, "As103–Al180": 2.43, "Al119–O228": 2.27, "O137–Al138": 2.16}, "broken_bonds_angstrom": {"Ga96–As103": 4.53, "As100–As103": 4.34, "Al171–O191": 3.95}, "largest_move_of_a_host_atom_angstrom": {"within 5 Å": 2.17, "beyond": 0.57}, "included_correction_for_periodic_images_eV": -0.02, "near_atoms_angstrom": {"As103": [-0.13, 0.36, -1.0], "Al180": [-1.59, 0.08, 0.93], "Al114": [2.06, -0.03, -0.02], "O154": [-0.67, -0.59, 2.39], "O132": [1.81, -0.89, 1.59], "Al171": [-1.05, 2.49, -0.42], "O151": [-1.79, 1.84, 1.17], "O191": [2.68, 1.5, 0.39], "Al157": [1.04, 0.02, 2.93], "O148": [-0.75, -3.01, 0.84], "O128": [-3.21, -0.63, 0.68], "In95": [-1.35, -0.56, -3.14], "Al213": [-0.74, -2.42, 2.57], "O145": [-0.12, 3.88, 0.2], "As102": [3.18, -1.56, -1.69], "O168": [2.24, 1.34, 3.1], "Al158": [2.43, -2.5, 2.12], "Al210": [3.06, 2.35, 1.81], "As100": [-2.68, 3.82, -1.63], "Ga96": [2.39, 2.88, -3.79], "As104": [3.8, 3.48, -1.94], "Ga92": [-4.06, 2.83, -3.39], "As88": [3.27, 1.03, -5.05], "As87": [0.52, 4.17, -4.73], "In93": [-1.3, 5.43, -3.17]}}, "change of HSE06's formation energy in a cell of twice the area, eV": -0.24, "higher_forms_without_the_electronic_search": {"r²SCAN": [{"eV_higher": 1.32, "net_spin_moment_mu_B": 0}]}}], "to_add_to_HSE06's_formation_energies_eV": {"with O from amorphous Al₂O₃ that is in equilibrium with the element Al": -5.0}, "charges_tried_and_not_held": {"r²SCAN": {"+2": "the charge or a change of bonds went elsewhere in the stack", "+1": "the charge or a change of bonds went elsewhere in the stack"}}, "agreement_of_the_functionals": {"formation_energies_of_one_sign": "1 of 1"}, "run_times": ["r²SCAN relaxation in our DFT code, 16 runs (246 to 247 atoms): 140 to 942 s each on 16 vCPUs (AMD EPYC).", "search of the defect's forms with the learned potential PET-MAD, 2 runs (246 atoms): 146 to 944 s each on 16 vCPUs (AMD EPYC, Intel Xeon).", "r²SCAN single point with a search for lower states in our DFT code, 2 runs (246 to 247 atoms): 108 to 140 s each on 32 vCPUs (AMD EPYC).", "r²SCAN rough single points on the proposed forms in our DFT code, 7 runs (246 atoms): 31 to 253 s each on 16 vCPUs (AMD EPYC).", "relaxations with a learned potential, and not DFT, 2 runs (246 atoms): 7 to 19 s each on one shared H100.", "HSE06 relaxation in our DFT code, 2 runs (246 to 247 atoms): 280 to 466 s each on 32 vCPUs (AMD EPYC, Intel Xeon).", "HSE06 single point with a search for lower states in our DFT code (247 atoms): 54 s on one H200.", "HSE06 single point with a search for lower states in our DFT code (246 atoms): 1,334 s on 60 vCPUs (Intel Xeon).", "HISS single point with a search for lower states in our DFT code, 2 runs (246 to 247 atoms): 81 to 82 s each on one H200.", "TASK single point with a search for lower states in our DFT code, 2 runs (246 to 247 atoms): 102 to 144 s each on 32 vCPUs (AMD EPYC).", "HSE06 relaxation in our DFT code (494 atoms): 60 s on one H200.", "HSE06 relaxation in our DFT code (493 atoms): 2,334 s on 60 vCPUs (AMD EPYC)."]}